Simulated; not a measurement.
{"formula": "C18H12FNO3", "space_group": "P-1", "property": "relaxed structure and formation energy", "method": {"name": "r²SCAN+rVV10", "program": "dft", "known_error": "On molecular and organic crystals with hydrogen in our tests, none with a Hubbard U, it put 14 formation energies 0.1 eV per atom below their measured enthalpies, and made volumes 5% too small, on average. Its competing phases and elements may have used any of our builds. Put on one zero, their energies agreed within 0.13 meV per atom in nine of ten, but about one magnetic run in fifty ended in another state."}, "notes": ["The hull is built from a list of measured and predicted phases of these elements, in the same method. Most of those were relaxed by a learned potential and then loosely by DFT, which in a few left the potential's cell as it was.", "The formation energy leaves out zero-point energy, which matters with so much hydrogen.", "The cohesive energy is relative to free atoms, and not to free molecules.", "An organic compound can lie far above the hull and still keep, since its bonds change only over high barriers.", "The groups are judged by their atoms' distances, and leave out bonds to metals.", "A label such as C1 counts that element's sites, in the structure's order.", "The formation energy is relative to graphite, H₂ molecules, O₂ molecules, N₂ molecules and F₂ molecules.", "Our list of phases has no other structure of this formula, so none was compared."], "caution": "Some of these results are doubtful; see the notes after them.", "structure": {"cell": {"a": 7.247, "b": 8.022, "c": 11.932, "alpha": 91.72, "beta": 107.45, "gamma": 105.52}, "sites": [["C", "2i", -0.0053, 0.3483, 0.1087], ["C", "2i", 0.1059, 0.7801, 0.9888], ["C", "2i", 0.1158, 0.5575, 0.8524], ["C", "2i", 0.2353, 0.8204, 0.636], ["C", "2i", 0.2338, 0.9573, 0.7099], ["C", "2i", 0.2424, 0.1195, 0.6707], ["C", "2i", 0.2468, 0.8451, 0.5232], ["C", "2i", 0.2566, 0.0076, 0.4836], ["C", "2i", 0.2542, 0.1456, 0.5577], ["C", "2i", 0.2611, 0.032, 0.3616], ["C", "2i", 0.2582, 0.3172, 0.5161], ["C", "2i", 0.2727, 0.2269, 0.1987], ["C", "2i", 0.2746, 0.204, 0.3231], ["C", "2i", 0.2738, 0.3381, 0.3953], ["C", "2i", 0.3135, 0.8225, 0.0415], ["C", "2i", 0.3235, 0.5964, 0.9068], ["C", "2i", 0.3117, 0.5246, 0.2491], ["C", "2i", 0.4192, 0.7311, 0.9979], ["H", "2i", 0.0193, 0.8448, 0.0252], ["H", "2i", 0.0426, 0.4557, 0.7782], ["H", "2i", 0.1719, 0.1105, 0.1402], ["H", "2i", 0.225, 0.6926, 0.6649], ["H", "2i", 0.2234, 0.9368, 0.7976], ["H", "2i", 0.2357, 0.2259, 0.726], ["H", "2i", 0.2461, 0.7378, 0.4656], ["H", "2i", 0.2664, 0.6408, 0.2261], ["H", "2i", 0.3905, 0.9208, 0.1174], ["H", "2i", 0.4109, 0.5239, 0.8782], ["H", "2i", 0.4228, 0.242, 0.1907], ["H", "2i", 0.4738, 0.548, 0.2668], ["O", "2i", 0.2491, 0.9091, 0.2926], ["O", "2i", 0.2503, 0.4395, 0.5763], ["O", "2i", 0.2805, 0.4974, 0.3651], ["N", "2i", 0.2053, 0.3797, 0.1621], ["F", "2i", 0.3768, 0.2262, 0.953]], "relaxed_in": "r²SCAN+rVV10", "before_relaxation": {"source": "a measured one from the Crystallography Open Database", "space_group": "P-1", "cell": {"a": 7.616, "b": 8.17, "c": 12.154, "alpha": 92.55, "beta": 103.89, "gamma": 108.38}, "sites": [["C", "2i", 0.0153, 0.3505, 0.1197], ["C", "2i", 0.0792, 0.772, 0.9759], ["C", "2i", 0.0849, 0.5539, 0.8429], ["C", "2i", 0.2447, 0.8242, 0.634], ["C", "2i", 0.2456, 0.9591, 0.7063], ["C", "2i", 0.2477, 0.1159, 0.6671], ["C", "2i", 0.2485, 0.8447, 0.5227], ["C", "2i", 0.2532, 0.0022, 0.4824], ["C", "2i", 0.2526, 0.139, 0.5553], ["C", "2i", 0.2537, 0.0238, 0.3619], ["C", "2i", 0.2557, 0.3075, 0.5137], ["C", "2i", 0.2638, 0.2111, 0.2025], ["C", "2i", 0.2646, 0.1933, 0.3235], ["C", "2i", 0.2666, 0.3257, 0.3944], ["C", "2i", 0.2692, 0.8034, 0.0308], ["C", "2i", 0.2756, 0.5823, 0.8994], ["C", "2i", 0.3196, 0.5144, 0.2564], ["C", "2i", 0.3651, 0.7089, 0.9911], ["H", "2i", 0.0127, 0.8347, 0.0038], ["H", "2i", 0.024, 0.4698, 0.7793], ["H", "2i", 0.169, 0.1094, 0.1532], ["H", "2i", 0.2414, 0.7185, 0.6604], ["H", "2i", 0.2448, 0.9448, 0.7817], ["H", "2i", 0.2459, 0.2061, 0.7158], ["H", "2i", 0.248, 0.753, 0.4743], ["H", "2i", 0.292, 0.6171, 0.2317], ["H", "2i", 0.3313, 0.8879, 0.0941], ["H", "2i", 0.3416, 0.5159, 0.875], ["H", "2i", 0.3888, 0.2207, 0.192], ["H", "2i", 0.4555, 0.5363, 0.2662], ["O", "2i", 0.2417, 0.9024, 0.2948], ["O", "2i", 0.2521, 0.4285, 0.5738], ["O", "2i", 0.2769, 0.487, 0.3661], ["N", "2i", 0.2153, 0.3742, 0.1718], ["F", "2i", 0.4466, 0.26, 0.9545]]}}, "values": {"formation_energy_eV_per_atom": -0.177, "energy_above_hull_meV_per_atom": 281, "cohesive_energy_eV_per_atom": 5.35, "band_gap_eV": 1.12, "gap_is_direct": false, "least_direct_gap_eV": 1.18, "density_g_per_cm3": 1.62, "volume_Å3_per_atom": 9.04, "magnetic_order": "none", "covalent_groups_of_non_metals_per_formula_unit": {"C18H12FNO3": 1}, "dimensions_of_bonding": 0, "is_polar": false, "nearest_neighbours_Å": {"C–H": 1.08, "C–O": 1.22, "C–C": 1.36, "C–F": 1.36, "C–N": 1.41}, "neighbours": {"C1": "2 C at 1.40 Å and 1 N at 1.41 Å", "C2, C3, C4, C5, C6, C7, C15 and C16": "1 H at 1.08 to 1.09 Å and 2 C at 1.38 to 1.40 Å (C–C–C 118 to 121°)", "C8, C9 and C13": "3 C at 1.36 to 1.50 Å", "C10, C11 and C14": "1 O at 1.22 to 1.33 Å and 2 C at 1.36 to 1.49 Å", "C12": "2 H at 1.09 Å (107° apart), 1 N at 1.47 Å and 1 C at 1.50 Å (N–C–C 110°)", "C17": "2 H at 1.08 and 1.09 Å (111° apart), 1 N at 1.41 Å and 1 O at 1.48 Å (N–C–O 113°)", "C18": "1 F at 1.36 Å and 2 C at 1.38 Å", "H1, H2, H3, H4, H5, H6, H7, H8, H9, H10, H11 and H12": "1 C at 1.08 to 1.09 Å", "O1 and O2": "1 C at 1.22 to 1.23 Å", "O3": "2 C at 1.33 and 1.48 Å (114° apart)", "N": "3 C (2 at 1.41 and 1 at 1.47 Å)", "F": "1 C at 1.36 Å"}, "lowest_mixture_of_other_formulas": [{"formula": "C", "share_of_atoms": 0.5}, {"formula": "H2O", "space_group": "R-3", "share_of_atoms": 0.257, "formation_energy_eV_per_atom": -1.067, "structure_is_from": "the Materials Project"}, {"formula": "NH4F", "space_group": "P-43m", "share_of_atoms": 0.171, "formation_energy_eV_per_atom": -0.962, "structure_is_from": "our own calculations"}, {"formula": "CH4", "space_group": "I-43m", "share_of_atoms": 0.071, "formation_energy_eV_per_atom": -0.258, "structure_is_from": "the Materials Project"}], "energy_above_that_mixture_meV_per_atom": 281}, "measured": ["Measured at an unlisted temperature: a = 7.616 Å, b = 8.170 Å, c = 12.154 Å, α = 92.55°, β = 103.89° and γ = 108.38° (Khanna et al., RSC Adv., 2015; COD 7220497). The relaxed volume is 8.4% smaller. In the measured cell, the relaxed fractional coordinates put the farthest atom 0.51 Å from its measured place."], "notes_on_the_results": {"notes": ["DFT reaches this structure both by itself and after a learned potential has taken the relaxation's first steps. No distortion of lower symmetry was looked for, except any that an order of spins or orbitals brings, so the crystal may be unstable against one.", "The crystal's relaxation moved far from the starting structure.", "Its volume ends 8% smaller than in the measured structure from which it began. The calculation leaves out thermal and zero-point expansion.", "The strongest bonds, judged by their lengths, form separate C₁₈H₁₂O₃NF groups, and the shortest contact between those is H–H at 2.26 Å. Between atoms other than H it is C–O at 3.13 Å.", "The NH₄F in the mixture lies 11 meV per atom below a measured form, which is in space group P6_3mc (COD 2107259).", "No moments survive from a start with parallel spins.", "The band gap is indirect, from the zone-boundary point k = (0.5, −0.5, 0) to the zone-boundary point k = (0.5, 0, −0.5). The least direct gap lies at the zone-boundary point k = (0.5, 0, 0). Here k is in the reciprocal axes of the conventional cell.", "In our tests on crystals of molecules, so narrow a gap in r²SCAN+rVV10 was typically 25 to 40% narrower than HSE06's, which may itself be too narrow."]}, "run_times": {"relaxation_and_ground_state": ["The learned potential PET-MAD, first guess at the structure, which DFT may not use (70 atoms): 59 s on 4 vCPUs (AMD EPYC).", "r²SCAN+rVV10 single point, 2 runs (70 atoms, 18 k-points, spin-polarised): 15 to 17 s each on 16 vCPUs (AMD EPYC).", "r²SCAN+rVV10 relaxation, 5 runs (70 atoms): from 9 s (12 k-points, 2 steps) to 38 s (18 k-points, 14 steps) on 16 vCPUs, summing to 1.8 min.", "r²SCAN+rVV10 single point with band energies, 2 runs (70 atoms, 18 k-points): 21 s (bands at 67 k-points) and 33 s (bands at 96 k-points) on 16 vCPUs.", "Together these used 56 vCPU-minutes."]}}